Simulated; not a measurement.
{"formula": "Cu2CrS4", "space_group": "P-42m", "property": "band gap under pressure", "method": {"name": "r²SCAN+rVV10, from cells of slightly less and more volume with the shape and atoms relaxed, at 0 K", "program": "dft", "known_error": "In our tests of r²SCAN on nine mostly stiff crystals without moments, the gap's dE/d ln V was on average 1.0 eV from the measured one and its dE/dP 7 meV per GPa, though a soft crystal's error per GPa can be many times that."}, "notes": ["Its molecules, chains or layers are only weakly bound to one another, so the modulus, and any slope per GPa, is rough.", "The remaining notes are on the crystal's structure and ground state.", "r²SCAN+rVV10 puts Cu's and Ag's filled d levels too high, so such a compound's gap is typically 0.6 to 1.1 eV too narrow, and can close."], "caution": "Some of these results are doubtful; see the notes after them.", "structure": {"cell": {"a": 5.207, "c": 5.124}, "sites": [["Cu", "2e", 0.5, 0, 0], ["Cr", "1a", 0, 0, 0], ["S", "4n", 0.2301, 0.2301, 0.2503]], "relaxed_in": "r²SCAN+rVV10", "starting_structure": "a calculated one, made by putting other elements into a structure from the Materials Project or the Crystallography Open Database and relaxing it with the learned potential PET-OMat"}, "values": {"gap_slope_with_pressure_meV_per_GPa": 17.8, "gap_slope_with_log_volume_eV": -0.47, "least_direct_gap_slope_with_log_volume_eV": -0.05, "hydrostatic_bulk_modulus_GPa": 26.6}, "ground_state": {"method": "r²SCAN+rVV10", "program": "dft", "energy_above_hull_meV_per_atom": 153, "band_gap_eV": 0.38, "magnetic_order": "none"}, "notes_on_the_results": {"notes": ["With 1% less and more volume (steps of 0.01 in ln V), and the shape and atoms relaxed, the pressure changes by +0.28 and −0.25 GPa, which is a bulk modulus of 26.6 GPa. Each 1% of volume changes a by 0.15% and c by 0.71%.", "The r²SCAN+rVV10 gap changes by +5 meV when squeezed and by −5 meV when stretched, so dE/d ln V is −0.47 eV and dE/dP is 17.8 meV per GPa.", "The least direct gap changes by +1 meV when squeezed and by 0 meV when stretched, so its dE/d ln V is −0.05 eV and its dE/dP is 1.9 meV per GPa.", "A slope of under 1 eV in the volume is within the method's error, so even its sign is unsure.", "The remaining notes are on the crystal's structure and ground state.", "Another structure of this formula, one built by analogy with a form of Cu₂WS₄, in space group I-42m, lies 7 meV per atom below the crystal."]}, "run_times": {"this_property": ["r²SCAN+rVV10 relaxation in a fixed cell, 5 runs (7 atoms, 250 k-points): from 12 s (1 step) to 27 s (4 steps) on 4 vCPUs (Intel Xeon), summing to 89 s.", "r²SCAN+rVV10 single point with band energies, 3 runs (7 atoms, 150 k-points, bands at 25 k-points): 9 s each on 4 vCPUs (Intel Xeon), summing to 27 s.", "Together these used 7.7 vCPU-minutes."]}}